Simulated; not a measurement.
{"formula": "MnTiF6", "space_group": "Fm-3m", "property": "surface energy and band edges", "of": {"face": "(1 0 0)", "termination": "F, with MnTiF4 at 1.87 Å beneath it as cut"}, "method": {"name": "r²SCAN+U (U = 1.7 eV on Mn and 1.4 eV on Ti) on a slab, with HSE06 for the band edges that are marked so", "program": "dft", "known_error": "Magnets with a gap are untested, and on ten faces of other crystals ionisation energies were on average 0.8 eV too low in r²SCAN and 0.4 eV off in HSE06, and up to 1.7 and 1.1 too low. No slab in those tests had a U."}, "notes": ["The slab was started in the crystal's magnetic order, and no other was tried at the face.", "The moments are sizes, for each element's outermost atoms, however deep those lie. Each is within a sphere whose radius is about 0.4 of its atom's shortest bond, so a change in that bond at the face changes the value by that alone.", "The cut breaks 6.3 Mn–F (2.10 Å) bonds per nm², for the two new faces together.", "With a U, the d or f electrons at a face may have several states, and no other was sought.", "The slab is bare and stoichiometric. A learned potential (PET-OMat) chose its cut and starting positions, from which r²SCAN+U relaxed it, with its middle held. A reconstruction may have been missed.", "The remaining notes are on the crystal's structure and ground state.", "In our tests on five chlorides and bromides, the gap in r²SCAN with a U was up to 1.5 eV too narrow. We have tested no fluoride, whose gap may be several eV too narrow.", "r²SCAN+U can choose the wrong magnetic order, or give one to a crystal that really has none."], "caution": "The crystal's structure or ground state is in some doubt; see the notes after the results.", "values": {"surface_energy_J_per_m2": 0.32, "ionisation_energy_eV": 7.7, "electron_affinity_eV": 4.85, "ionisation_energy_hse06_eV": 8.48, "electron_affinity_hse06_eV": 4.48, "gap_at_face_eV": 2.84, "tensile_surface_stress_averaged_over_directions_N_per_m": 0.9, "outer_atoms_move_out_from_slab_middle_A": {"F": 0.02}, "moment_within_spheres_of_topmost_atoms_μB": {"Mn": 4.16}, "their_moment_within_spheres_in_the_crystal_μB": {"Mn": 4.26}}, "structure": {"cell": {"a": 7.951}, "sites": [["Mn", "4a", 0, 0, 0], ["Ti", "4b", 0.5, 0.5, 0.5], ["F", "24e", 0.2643, 0, 0]], "relaxed_in": "r²SCAN+U (U = 1.7 eV on Mn and 1.4 eV on Ti)", "starting_structure": "a calculated one from the Alexandria database", "slab": {"atoms": 80, "thickness_A": 19.9, "surface_cell": {"a": 5.62, "b": 11.24, "gamma": 90.0}}}, "ground_state": {"method": "r²SCAN+U", "program": "dft", "energy_above_hull_meV_per_atom": 5, "magnetic_order": "antiferromagnetic"}, "notes_on_the_results": {"notes": ["The remaining notes are on the crystal's structure and ground state.", "The crystal lies 5 meV per atom above another structure of this formula, one from our own calculations in space group R-3."]}, "run_times": {"this_property": ["The learned potential PET-OMat, first guess at the structure, which DFT may not use (16 atoms): 11 s on 4 vCPUs (AMD EPYC).", "The learned potential PET-OMat, screening and relaxations of candidate slabs, 4 runs: from 2.1 min (at most 96 atoms, 1 face) to 7.8 min (at most 200 atoms, 1 face) on 16 vCPUs (AMD EPYC), summing to 22 min.", "r²SCAN+U relaxation in a fixed cell, 6 runs (spin-polarised, cell with vacuum): from 28 s (48 atoms, 6 k-points, 5 steps) to 2.1 min (96 atoms, 6 k-points, 9 steps) on 16 vCPUs (AMD EPYC), summing to 7.4 min.", "r²SCAN+U single point, 9 runs (spin-polarised): from 23 s (48 atoms, 6 k-points, cell with vacuum) to 74 s (96 atoms, 9 k-points, cell with vacuum) on 16 vCPUs (AMD EPYC), summing to 7.1 min.", "r²SCAN+U single point, 2 runs (16 atoms, spin-polarised): 22 s (81 k-points) and 26 s (56 k-points) on 4 vCPUs (AMD EPYC).", "r²SCAN+U single point with band energies, 3 runs (spin-polarised, cell with vacuum): from 2.0 min (80 atoms, 8 k-points, bands at 18 k-points) to 2.7 min (96 atoms, 9 k-points, bands at 14 k-points) on 16 vCPUs (AMD EPYC), summing to 7.2 min.", "r²SCAN+U single point with band energies (16 atoms, 32 k-points, bands at 1 k-point, spin-polarised): 11 s on 4 vCPUs (AMD EPYC).", "HSE06 single point (16 atoms, 32 k-points, spin-polarised): 26 s on 16 vCPUs (AMD EPYC).", "HSE06 single point, 2 runs (spin-polarised, cell with vacuum): 2.6 min (64 atoms, 4 k-points) and 8.6 min (48 atoms, 6 k-points) on 16 vCPUs.", "Together these used 15 vCPU-hours.", "These runs were for 3 cuts of its faces together."]}}